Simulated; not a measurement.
{"series": "Monolayers of α-In₂Se₃'s type, with Se–X–Se–In–Se from the bottom", "what_changes": "the element X", "about": "These values are gathered from the members' own records, and the series may have further members that aren't given here. A pair of members is compared in the methods that have both. The methods disagree on it if two put it in opposite orders, each by more than any stated margin, and it's otherwise too close to tell if one is within that margin. Signs are counted likewise. A percentage is null where the mean size is within the margin. Agreement between methods doesn't show that they're right.", "quantities": [{"quantity": "the size of the polarisation, in pC/m", "methods_and_checks": ["Plane-wave PAW DFT in VASP, for free-standing layers with static nuclei, each in its method's own structure. Any values in HSE06 or the RPA are instead single points on the r²SCAN+rVV10 structures. Each layer's type of structure is assumed, and it may never have been made in that form. The cell is hexagonal, with 5 atoms. In the polar form the planes are stacked as AbBcA from the bottom, so that the lower metal is fourfold and the upper one sixfold, and reversal swaps those. The polar shift is the middle anion's height over the metals' mean. A metal counts as sixfold if its second distance to that anion is under 1.38 times its first, unless both metals' are over 1.3 times and they have slid over 0.3 of the lattice constant from the stacking AbCaB. The barrier is the top of the path over the polar form, with that form's lattice held. Polarisations, energies and gaps weren't checked against measurements. r²SCAN+rVV10's polar displacements are 21% off those measured in bulk crystals."], "members": [{"member": "AlInSe₃ (Se–Al–Se–In–Se from the bottom)", "note": "In r²SCAN+rVV10, r²SCAN, PBEsol and LDA another form lies lower. Its two polarities differ, and r²SCAN+rVV10's barrier back is 62 meV. In PBEsol and LDA its energies are single points with 18×18 k-points, which is finer than in most cases.", "r²SCAN+rVV10": 13.85, "r²SCAN": 13.62, "PBEsol": 12.42, "LDA": 12.71, "HSE06": 13.86}, {"member": "GaInSe₃ (Se–Ga–Se–In–Se from the bottom)", "note": "Its two polarities differ, and r²SCAN+rVV10's barrier back is 10 meV. In r²SCAN, PBEsol and LDA its energies are single points with 18×18 k-points, which is finer than in most cases.", "r²SCAN+rVV10": 12.43, "r²SCAN": 12.18, "PBEsol": 11.19, "LDA": 11.5, "HSE06": 12.72}, {"member": "In₂Se₃", "note": "In r²SCAN+rVV10, PBEsol and LDA another form lies lower. In LDA its path has a deeper well, and so a climb that is greater than the barrier. In PBEsol and LDA its energies are single points with 18×18 k-points, which is finer than in most cases.", "r²SCAN+rVV10": 12.06, "r²SCAN": 11.89, "PBEsol": 10.91, "LDA": 11.19, "HSE06": 12.36}], "agreement": {"margin": 0.1, "all methods": {"on_each_member's_sign": {"agree": 3, "disagree": 0}, "on_each_pair's_order": {"agree": 3, "disagree": 0}}, "r²SCAN against r²SCAN+rVV10": {"on_each_member's_sign": {"agree": 3, "disagree": 0}, "on_each_pair's_order": {"agree": 3, "disagree": 0}, "mean_difference": -0.217, "mean_absolute_difference_as_percent_of_the_mean_size": 1.7, "mean_absolute_difference_in_changes_between_members_as_percent_of_their_mean_size": 4.5}, "PBEsol against r²SCAN+rVV10": {"on_each_member's_sign": {"agree": 3, "disagree": 0}, "on_each_pair's_order": {"agree": 3, "disagree": 0}, "mean_difference": -1.27, "mean_absolute_difference_as_percent_of_the_mean_size": 10.0, "mean_absolute_difference_in_changes_between_members_as_percent_of_their_mean_size": 15.6}, "LDA against r²SCAN+rVV10": {"on_each_member's_sign": {"agree": 3, "disagree": 0}, "on_each_pair's_order": {"agree": 3, "disagree": 0}, "mean_difference": -0.98, "mean_absolute_difference_as_percent_of_the_mean_size": 7.7, "mean_absolute_difference_in_changes_between_members_as_percent_of_their_mean_size": 15.1}, "HSE06 against r²SCAN+rVV10": {"on_each_member's_sign": {"agree": 3, "disagree": 0}, "on_each_pair's_order": {"agree": 3, "disagree": 0}, "mean_difference": 0.2, "mean_absolute_difference_as_percent_of_the_mean_size": 1.6, "mean_absolute_difference_in_changes_between_members_as_percent_of_their_mean_size": 16.2}}}, {"quantity": "the barrier to uniform reversal with the lattice held, in meV per cell", "methods_and_checks": ["Plane-wave PAW DFT in VASP, for free-standing layers with static nuclei, each in its method's own structure. Any values in HSE06 or the RPA are instead single points on the r²SCAN+rVV10 structures. Each layer's type of structure is assumed, and it may never have been made in that form. The cell is hexagonal, with 5 atoms. In the polar form the planes are stacked as AbBcA from the bottom, so that the lower metal is fourfold and the upper one sixfold, and reversal swaps those. The polar shift is the middle anion's height over the metals' mean. A metal counts as sixfold if its second distance to that anion is under 1.38 times its first, unless both metals' are over 1.3 times and they have slid over 0.3 of the lattice constant from the stacking AbCaB. The barrier is the top of the path over the polar form, with that form's lattice held. Polarisations, energies and gaps weren't checked against measurements. r²SCAN+rVV10's polar displacements are 21% off those measured in bulk crystals."], "members": [{"member": "AlInSe₃ (Se–Al–Se–In–Se from the bottom)", "note": "In r²SCAN+rVV10, r²SCAN, PBEsol and LDA another form lies lower. Its two polarities differ, and r²SCAN+rVV10's barrier back is 62 meV. In PBEsol and LDA its energies are single points with 18×18 k-points, which is finer than in most cases.", "r²SCAN+rVV10": 255.85, "r²SCAN": 279.25, "PBEsol": 93.39, "LDA": 94.41, "HSE06": 212.64, "RPA@PBEsol": 212.01}, {"member": "GaInSe₃ (Se–Ga–Se–In–Se from the bottom)", "note": "Its two polarities differ, and r²SCAN+rVV10's barrier back is 10 meV. In r²SCAN, PBEsol and LDA its energies are single points with 18×18 k-points, which is finer than in most cases.", "r²SCAN+rVV10": 470.47, "r²SCAN": 476.81, "PBEsol": 377.57, "LDA": 382.93, "HSE06": 428.13}, {"member": "In₂Se₃", "note": "In r²SCAN+rVV10, PBEsol and LDA another form lies lower. In LDA its path has a deeper well, and so a climb that is greater than the barrier. In PBEsol and LDA its energies are single points with 18×18 k-points, which is finer than in most cases.", "r²SCAN+rVV10": 36.13, "r²SCAN": 56.67, "PBEsol": 40.76, "LDA": 37.96, "HSE06": 75.16, "RPA@PBEsol": 35.7}], "agreement": {"margin": 0.5, "all methods": {"on_each_member's_sign": {"agree": 3, "disagree": 0}, "on_each_pair's_order": {"agree": 3, "disagree": 0}}, "r²SCAN against r²SCAN+rVV10": {"on_each_member's_sign": {"agree": 3, "disagree": 0}, "on_each_pair's_order": {"agree": 3, "disagree": 0}, "mean_difference": 16.8, "mean_absolute_difference_as_percent_of_the_mean_size": 6.6, "mean_absolute_difference_in_changes_between_members_as_percent_of_their_mean_size": 3.9}, "PBEsol against r²SCAN+rVV10": {"on_each_member's_sign": {"agree": 3, "disagree": 0}, "on_each_pair's_order": {"agree": 3, "disagree": 0}, "mean_difference": -83.6, "mean_absolute_difference_as_percent_of_the_mean_size": 34.1, "mean_absolute_difference_in_changes_between_members_as_percent_of_their_mean_size": 38.5}, "LDA against r²SCAN+rVV10": {"on_each_member's_sign": {"agree": 3, "disagree": 0}, "on_each_pair's_order": {"agree": 3, "disagree": 0}, "mean_difference": -82.4, "mean_absolute_difference_as_percent_of_the_mean_size": 32.9, "mean_absolute_difference_in_changes_between_members_as_percent_of_their_mean_size": 37.6}, "HSE06 against r²SCAN+rVV10": {"on_each_member's_sign": {"agree": 3, "disagree": 0}, "on_each_pair's_order": {"agree": 3, "disagree": 0}, "mean_difference": -15.5, "mean_absolute_difference_as_percent_of_the_mean_size": 16.3, "mean_absolute_difference_in_changes_between_members_as_percent_of_their_mean_size": 18.9}, "RPA@PBEsol against r²SCAN+rVV10": {"on_each_member's_sign": {"agree": 2, "disagree": 0}, "on_each_pair's_order": {"agree": 1, "disagree": 0}, "mean_difference": -22.1, "mean_absolute_difference_as_percent_of_the_mean_size": 15.2, "mean_absolute_difference_in_changes_between_members_as_percent_of_their_mean_size": 19.8}}}, {"quantity": "the energy with sixfold metals and the middle anion centred (AbCaB) over the polar form's, on that form's lattice, in meV per cell", "methods_and_checks": ["Plane-wave PAW DFT in VASP, for free-standing layers with static nuclei, each in its method's own structure. Any values in HSE06 or the RPA are instead single points on the r²SCAN+rVV10 structures. Each layer's type of structure is assumed, and it may never have been made in that form. The cell is hexagonal, with 5 atoms. In the polar form the planes are stacked as AbBcA from the bottom, so that the lower metal is fourfold and the upper one sixfold, and reversal swaps those. The polar shift is the middle anion's height over the metals' mean. A metal counts as sixfold if its second distance to that anion is under 1.38 times its first, unless both metals' are over 1.3 times and they have slid over 0.3 of the lattice constant from the stacking AbCaB. The barrier is the top of the path over the polar form, with that form's lattice held. Polarisations, energies and gaps weren't checked against measurements. r²SCAN+rVV10's polar displacements are 21% off those measured in bulk crystals."], "members": [{"member": "AlInSe₃ (Se–Al–Se–In–Se from the bottom)", "note": "In r²SCAN+rVV10, r²SCAN, PBEsol and LDA another form lies lower. Its two polarities differ, and r²SCAN+rVV10's barrier back is 62 meV. In PBEsol and LDA its energies are single points with 18×18 k-points, which is finer than in most cases.", "r²SCAN+rVV10": 335.28, "r²SCAN": 392.61, "PBEsol": 146.72, "LDA": 132.5, "HSE06": 353.05}, {"member": "GaInSe₃ (Se–Ga–Se–In–Se from the bottom)", "note": "Its two polarities differ, and r²SCAN+rVV10's barrier back is 10 meV. In r²SCAN, PBEsol and LDA its energies are single points with 18×18 k-points, which is finer than in most cases.", "r²SCAN+rVV10": 529.53, "r²SCAN": 590.35, "PBEsol": 408.22, "LDA": 390.17, "HSE06": 594.49}, {"member": "In₂Se₃", "note": "In r²SCAN+rVV10, PBEsol and LDA another form lies lower. In LDA its path has a deeper well, and so a climb that is greater than the barrier. In PBEsol and LDA its energies are single points with 18×18 k-points, which is finer than in most cases.", "r²SCAN+rVV10": 88.73, "r²SCAN": 152.19, "PBEsol": 70.8, "LDA": 43.89, "HSE06": 198.87}], "agreement": {"margin": 0.5, "all methods": {"on_each_member's_sign": {"agree": 3, "disagree": 0}, "on_each_pair's_order": {"agree": 3, "disagree": 0}}, "r²SCAN against r²SCAN+rVV10": {"on_each_member's_sign": {"agree": 3, "disagree": 0}, "on_each_pair's_order": {"agree": 3, "disagree": 0}, "mean_difference": 60.5, "mean_absolute_difference_as_percent_of_the_mean_size": 19.0, "mean_absolute_difference_in_changes_between_members_as_percent_of_their_mean_size": 1.4}, "PBEsol against r²SCAN+rVV10": {"on_each_member's_sign": {"agree": 3, "disagree": 0}, "on_each_pair's_order": {"agree": 3, "disagree": 0}, "mean_difference": -109.0, "mean_absolute_difference_as_percent_of_the_mean_size": 34.4, "mean_absolute_difference_in_changes_between_members_as_percent_of_their_mean_size": 38.7}, "LDA against r²SCAN+rVV10": {"on_each_member's_sign": {"agree": 3, "disagree": 0}, "on_each_pair's_order": {"agree": 3, "disagree": 0}, "mean_difference": -129.0, "mean_absolute_difference_as_percent_of_the_mean_size": 40.6, "mean_absolute_difference_in_changes_between_members_as_percent_of_their_mean_size": 35.8}, "HSE06 against r²SCAN+rVV10": {"on_each_member's_sign": {"agree": 3, "disagree": 0}, "on_each_pair's_order": {"agree": 3, "disagree": 0}, "mean_difference": 64.3, "mean_absolute_difference_as_percent_of_the_mean_size": 20.2, "mean_absolute_difference_in_changes_between_members_as_percent_of_their_mean_size": 21.0}}}, {"quantity": "the polar shift, in Å", "methods_and_checks": ["Plane-wave PAW DFT in VASP, for free-standing layers with static nuclei, each in its method's own structure. Any values in HSE06 or the RPA are instead single points on the r²SCAN+rVV10 structures. Each layer's type of structure is assumed, and it may never have been made in that form. The cell is hexagonal, with 5 atoms. In the polar form the planes are stacked as AbBcA from the bottom, so that the lower metal is fourfold and the upper one sixfold, and reversal swaps those. The polar shift is the middle anion's height over the metals' mean. A metal counts as sixfold if its second distance to that anion is under 1.38 times its first, unless both metals' are over 1.3 times and they have slid over 0.3 of the lattice constant from the stacking AbCaB. The barrier is the top of the path over the polar form, with that form's lattice held. Polarisations, energies and gaps weren't checked against measurements. r²SCAN+rVV10's polar displacements are 21% off those measured in bulk crystals."], "members": [{"member": "AlInSe₃ (Se–Al–Se–In–Se from the bottom)", "note": "In r²SCAN+rVV10, r²SCAN, PBEsol and LDA another form lies lower. Its two polarities differ, and r²SCAN+rVV10's barrier back is 62 meV. In PBEsol and LDA its energies are single points with 18×18 k-points, which is finer than in most cases.", "r²SCAN+rVV10": 0.275, "r²SCAN": 0.275, "PBEsol": 0.294, "LDA": 0.294}, {"member": "GaInSe₃ (Se–Ga–Se–In–Se from the bottom)", "note": "Its two polarities differ, and r²SCAN+rVV10's barrier back is 10 meV. In r²SCAN, PBEsol and LDA its energies are single points with 18×18 k-points, which is finer than in most cases.", "r²SCAN+rVV10": 0.3, "r²SCAN": 0.301, "PBEsol": 0.317, "LDA": 0.314}, {"member": "In₂Se₃", "note": "In r²SCAN+rVV10, PBEsol and LDA another form lies lower. In LDA its path has a deeper well, and so a climb that is greater than the barrier. In PBEsol and LDA its energies are single points with 18×18 k-points, which is finer than in most cases.", "r²SCAN+rVV10": 0.412, "r²SCAN": 0.413, "PBEsol": 0.429, "LDA": 0.426}], "agreement": {"margin": 0.01, "all methods": {"on_each_member's_sign": {"agree": 3, "disagree": 0}, "on_each_pair's_order": {"agree": 3, "disagree": 0}}, "r²SCAN against r²SCAN+rVV10": {"on_each_member's_sign": {"agree": 3, "disagree": 0}, "on_each_pair's_order": {"agree": 3, "disagree": 0}, "mean_difference": 0.000667, "mean_absolute_difference_as_percent_of_the_mean_size": 0.2, "mean_absolute_difference_in_changes_between_members_as_percent_of_their_mean_size": 0.7}, "PBEsol against r²SCAN+rVV10": {"on_each_member's_sign": {"agree": 3, "disagree": 0}, "on_each_pair's_order": {"agree": 3, "disagree": 0}, "mean_difference": 0.0177, "mean_absolute_difference_as_percent_of_the_mean_size": 5.4, "mean_absolute_difference_in_changes_between_members_as_percent_of_their_mean_size": 1.5}, "LDA against r²SCAN+rVV10": {"on_each_member's_sign": {"agree": 3, "disagree": 0}, "on_each_pair's_order": {"agree": 3, "disagree": 0}, "mean_difference": 0.0157, "mean_absolute_difference_as_percent_of_the_mean_size": 4.8, "mean_absolute_difference_in_changes_between_members_as_percent_of_their_mean_size": 3.6}}}, {"quantity": "the gap, in eV", "methods_and_checks": ["Plane-wave PAW DFT in VASP, for free-standing layers with static nuclei, each in its method's own structure. Any values in HSE06 or the RPA are instead single points on the r²SCAN+rVV10 structures. Each layer's type of structure is assumed, and it may never have been made in that form. The cell is hexagonal, with 5 atoms. In the polar form the planes are stacked as AbBcA from the bottom, so that the lower metal is fourfold and the upper one sixfold, and reversal swaps those. The polar shift is the middle anion's height over the metals' mean. A metal counts as sixfold if its second distance to that anion is under 1.38 times its first, unless both metals' are over 1.3 times and they have slid over 0.3 of the lattice constant from the stacking AbCaB. The barrier is the top of the path over the polar form, with that form's lattice held. Polarisations, energies and gaps weren't checked against measurements. r²SCAN+rVV10's polar displacements are 21% off those measured in bulk crystals."], "members": [{"member": "AlInSe₃ (Se–Al–Se–In–Se from the bottom)", "note": "In r²SCAN+rVV10, r²SCAN, PBEsol and LDA another form lies lower. Its two polarities differ, and r²SCAN+rVV10's barrier back is 62 meV. In PBEsol and LDA its energies are single points with 18×18 k-points, which is finer than in most cases.", "r²SCAN+rVV10": 1.522, "r²SCAN": 1.522, "PBEsol": 1.004, "PBEsol with spin–orbit coupling": 0.886, "LDA": 0.983, "HSE06": 1.816}, {"member": "GaInSe₃ (Se–Ga–Se–In–Se from the bottom)", "note": "Its two polarities differ, and r²SCAN+rVV10's barrier back is 10 meV. In r²SCAN, PBEsol and LDA its energies are single points with 18×18 k-points, which is finer than in most cases.", "r²SCAN+rVV10": 0.818, "r²SCAN": 0.808, "PBEsol": 0.426, "PBEsol with spin–orbit coupling": 0.331, "LDA": 0.381, "HSE06": 1.214}, {"member": "In₂Se₃", "note": "In r²SCAN+rVV10, PBEsol and LDA another form lies lower. In LDA its path has a deeper well, and so a climb that is greater than the barrier. In PBEsol and LDA its energies are single points with 18×18 k-points, which is finer than in most cases.", "r²SCAN+rVV10": 1.203, "r²SCAN": 1.196, "PBEsol": 0.796, "PBEsol with spin–orbit coupling": 0.768, "LDA": 0.752, "HSE06": 1.56}], "agreement": {"margin": 0.02, "all methods": {"on_each_member's_sign": {"agree": 3, "disagree": 0}, "on_each_pair's_order": {"agree": 3, "disagree": 0}}, "r²SCAN against r²SCAN+rVV10": {"on_each_member's_sign": {"agree": 3, "disagree": 0}, "on_each_pair's_order": {"agree": 3, "disagree": 0}, "mean_difference": -0.00567, "mean_absolute_difference_as_percent_of_the_mean_size": 0.5, "mean_absolute_difference_in_changes_between_members_as_percent_of_their_mean_size": 1.4}, "PBEsol against r²SCAN+rVV10": {"on_each_member's_sign": {"agree": 3, "disagree": 0}, "on_each_pair's_order": {"agree": 3, "disagree": 0}, "mean_difference": -0.439, "mean_absolute_difference_as_percent_of_the_mean_size": 37.2, "mean_absolute_difference_in_changes_between_members_as_percent_of_their_mean_size": 17.9}, "PBEsol with spin–orbit coupling against r²SCAN+rVV10": {"on_each_member's_sign": {"agree": 3, "disagree": 0}, "on_each_pair's_order": {"agree": 3, "disagree": 0}, "mean_difference": -0.519, "mean_absolute_difference_as_percent_of_the_mean_size": 44.0, "mean_absolute_difference_in_changes_between_members_as_percent_of_their_mean_size": 28.6}, "LDA against r²SCAN+rVV10": {"on_each_member's_sign": {"agree": 3, "disagree": 0}, "on_each_pair's_order": {"agree": 3, "disagree": 0}, "mean_difference": -0.476, "mean_absolute_difference_as_percent_of_the_mean_size": 40.3, "mean_absolute_difference_in_changes_between_members_as_percent_of_their_mean_size": 14.5}, "HSE06 against r²SCAN+rVV10": {"on_each_member's_sign": {"agree": 3, "disagree": 0}, "on_each_pair's_order": {"agree": 3, "disagree": 0}, "mean_difference": 0.349, "mean_absolute_difference_as_percent_of_the_mean_size": 29.6, "mean_absolute_difference_in_changes_between_members_as_percent_of_their_mean_size": 14.5}}}]}